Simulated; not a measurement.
{"formula": "AuAsTe", "space_group": "Pca2_1", "property": "infrared spectrum", "method": {"name": "r²SCAN+rVV10, from the harmonic vibrations at Γ and the Born charges, with the response to a field in r²SCAN", "program": "dft", "known_error": "In our tests of r²SCAN on 200 measured infrared and Raman lines of 41 crystals, half of the frequencies were within 1.6% and nine in ten within 7%, soft ones worst, but no intensity was compared with a measurement."}, "notes": ["By symmetry, the optical modes are 9A2, seen in Raman spectra alone; and 8A1 + 8B1 + 8B2, seen in both Raman and infrared spectra.", "Only a few kinds of bond are examined in naming a mode's motion, so it may also stretch others.", "The lines are at their harmonic, transverse frequencies. Stability away from Γ wasn't calculated. Intensities are areas, averaged over directions and for a mole of the formula as it's written. A relative one has the largest as 100, and is null where symmetry forbids the line. Brackets give the direction of the field that is absorbed. Only the main shares of the kinetic energy are given.", "The values leave out spin–orbit coupling.", "The remaining notes are on the crystal's structure and ground state.", "Without spin–orbit coupling, a narrow gap in r²SCAN+rVV10 of a compound of Sb, Te, Hg or Tl can be too wide as well as too narrow."], "caution": "Some of these results are doubtful; see the notes after them.", "structure": {"cell": {"a": 8.308, "b": 6.221, "c": 6.029}, "sites": [["Au", "4a", 0.0042, 0.2318, 0], ["As", "4a", 0.103, 0.1261, 0.3799], ["Te", "4a", 0.1007, 0.636, 0.0986]], "relaxed_in": "r²SCAN+rVV10", "starting_structure": "a calculated one from the Alexandria database"}, "values": {"infrared_active_lines": 24, "strongest_line_cm-1": 223, "its_intensity_km_per_mol": 21.1, "total_intensity_km_per_mol": 76.5, "highest_polar_longitudinal_frequency_cm-1": 224, "lines": [{"frequency_cm-1": 20, "symmetry": "B1 (∥ a)", "relative_intensity": 0, "raman_active": true, "kinetic_energy": "Au 52%, Te 31%, As 18%"}, {"frequency_cm-1": 29, "symmetry": "A2", "relative_intensity": null, "raman_active": true, "kinetic_energy": "Au 52%, Te 29%, As 19%"}, {"frequency_cm-1": 37, "symmetry": "B2 (∥ b)", "relative_intensity": 0, "raman_active": true, "kinetic_energy": "Au 80%"}, {"frequency_cm-1": 51, "symmetry": "A2", "relative_intensity": null, "raman_active": true, "kinetic_energy": "Au 95%"}, {"frequency_cm-1": 53, "symmetry": "A1 (∥ c)", "relative_intensity": 0, "raman_active": true, "kinetic_energy": "Au 93%"}, {"frequency_cm-1": 74, "symmetry": "A2", "relative_intensity": null, "raman_active": true, "kinetic_energy": "Te 68%, As 28%"}, {"frequency_cm-1": 77, "symmetry": "A1 (∥ c)", "relative_intensity": 17, "raman_active": true, "kinetic_energy": "Te 69%, As 26%"}, {"frequency_cm-1": 81, "symmetry": "B2 (∥ b)", "relative_intensity": 50, "raman_active": true, "kinetic_energy": "Au 46%, Te 35%, As 19%"}, {"frequency_cm-1": 85, "symmetry": "B1 (∥ a)", "relative_intensity": 0, "raman_active": true, "kinetic_energy": "Au 41%, Te 38%, As 21%"}, {"frequency_cm-1": 87, "symmetry": "B1 (∥ a)", "relative_intensity": 2, "raman_active": true, "kinetic_energy": "Au 68%, Te 26%"}, {"frequency_cm-1": 89, "symmetry": "A2", "relative_intensity": null, "raman_active": true, "kinetic_energy": "Au 62%, Te 30%"}, {"frequency_cm-1": 90, "symmetry": "A1 (∥ c)", "relative_intensity": 27, "raman_active": true, "kinetic_energy": "Au 64%, Te 27%"}, {"frequency_cm-1": 92, "symmetry": "B2 (∥ b)", "relative_intensity": 0, "raman_active": true, "kinetic_energy": "Te 54%, Au 31%, As 15%"}, {"frequency_cm-1": 127, "symmetry": "B2 (∥ b)", "relative_intensity": 2, "raman_active": true, "kinetic_energy": "Te 55%, As 31%"}, {"frequency_cm-1": 128, "symmetry": "A1 (∥ c)", "relative_intensity": 3, "raman_active": true, "kinetic_energy": "Te 56%, As 26%, Au 19%"}, {"frequency_cm-1": 130, "symmetry": "B1 (∥ a)", "relative_intensity": 0, "raman_active": true, "kinetic_energy": "Te 57%, As 32%"}, {"frequency_cm-1": 130, "symmetry": "A2", "relative_intensity": null, "raman_active": true, "kinetic_energy": "Te 58%, As 24%, Au 17%"}, {"frequency_cm-1": 152, "symmetry": "A2", "relative_intensity": null, "raman_active": true, "kinetic_energy": "Te 69%, As 19%"}, {"frequency_cm-1": 152, "symmetry": "A1 (∥ c)", "relative_intensity": 24, "raman_active": true, "kinetic_energy": "Te 69%, As 20%"}, {"frequency_cm-1": 165, "symmetry": "B2 (∥ b)", "relative_intensity": 6, "raman_active": true, "kinetic_energy": "Te 72%, Au 25%"}, {"frequency_cm-1": 166, "symmetry": "B1 (∥ a)", "relative_intensity": 0, "raman_active": true, "kinetic_energy": "Te 75%, Au 21%"}, {"frequency_cm-1": 176, "symmetry": "A1 (∥ c)", "relative_intensity": 27, "raman_active": true, "kinetic_energy": "As 64%, Au 31%", "motion": "stretches Au–As"}, {"frequency_cm-1": 179, "symmetry": "A2", "relative_intensity": null, "raman_active": true, "kinetic_energy": "As 66%, Au 28%", "motion": "stretches Au–As"}, {"frequency_cm-1": 185, "symmetry": "B1 (∥ a)", "relative_intensity": 3, "raman_active": true, "kinetic_energy": "As 51%, Au 40%", "motion": "stretches Au–As"}, {"frequency_cm-1": 185, "symmetry": "B2 (∥ b)", "relative_intensity": 29, "raman_active": true, "kinetic_energy": "As 55%, Au 38%", "motion": "stretches Au–As"}, {"frequency_cm-1": 210, "symmetry": "B1 (∥ a)", "relative_intensity": 4, "raman_active": true, "kinetic_energy": "As 77%", "motion": "stretches Au–As"}, {"frequency_cm-1": 211, "symmetry": "A2", "relative_intensity": null, "raman_active": true, "kinetic_energy": "As 63%, Au 25%", "motion": "stretches Au–As"}, {"frequency_cm-1": 211, "symmetry": "B2 (∥ b)", "relative_intensity": 0, "raman_active": true, "kinetic_energy": "As 79%, Au 16%", "motion": "stretches Au–As"}, {"frequency_cm-1": 212, "symmetry": "A1 (∥ c)", "relative_intensity": 51, "raman_active": true, "kinetic_energy": "As 62%, Te 22%, Au 16%", "motion": "stretches Au–As and As–Te"}, {"frequency_cm-1": 214, "symmetry": "A1 (∥ c)", "relative_intensity": 12, "raman_active": true, "kinetic_energy": "As 72%, Te 16%", "motion": "stretches Au–As and As–Te"}, {"frequency_cm-1": 214, "symmetry": "A2", "relative_intensity": null, "raman_active": true, "kinetic_energy": "As 70%, Te 26%", "motion": "stretches As–Te"}, {"frequency_cm-1": 222, "symmetry": "B1 (∥ a)", "relative_intensity": 4, "raman_active": true, "kinetic_energy": "As 71%, Te 25%", "motion": "stretches As–Te"}, {"frequency_cm-1": 223, "symmetry": "B2 (∥ b)", "relative_intensity": 100, "raman_active": true, "kinetic_energy": "As 70%, Te 28%", "motion": "stretches As–Te"}]}, "ground_state": {"method": "r²SCAN+rVV10", "program": "dft", "energy_above_hull_meV_per_atom": 33, "magnetic_order": "none"}, "notes_on_the_results": {"notes": ["The Born charges, as means over directions and each element's atoms, are −0.32 for Au, 0.81 for As and −0.49 for Te. A line's dipole needn't follow from the mean Born charges, since their principal values run from −0.78 to 0.39 for Au, from −0.07 to 2.02 for As and from −1.23 to 0.09 for Te.", "The lowest vibration at Γ, at 20 cm⁻¹, is too near zero to tell whether the crystal would distort."]}, "run_times": {"this_property": ["r²SCAN+rVV10 finite-difference Γ-point phonons with their ground state (12 atoms, 108 k-points): 7.2 min on 16 vCPUs (Intel Xeon).", "r²SCAN DFPT permittivity and Born charges with their ground state (12 atoms, 108 k-points, 256-point k-mesh for the density and further k-points of its own for the field's response): 4.7 min on 16 vCPUs (Intel Xeon).", "Together these used 3.2 vCPU-hours."]}}